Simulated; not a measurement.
{"formula": "CsTlAgCl3", "space_group": "P2_1/m", "property": "electric field gradients and quadrupole couplings", "method": {"name": "r²SCAN+rVV10", "program": "dft", "known_error": "In our tests on 74 crystals, 83 quadrupole couplings of various elements lay typically 10% from the measured ones, and within 25% four times in five, though small ones can be far off."}, "notes": ["The gradients are for atoms at rest. Vzz is the tensor's principal value of largest size. A coupling is the size of eQVzz/h, for the isotope's tabulated quadrupole moment Q (Stone, IAEA, INDC(NDS)-0833, 2021). A site's number counts its element's sites in the structure's order.", "Spin–orbit coupling is left out, which can move the gradients at and beside Tl. In our tests it moved some heavy elements' by next to nothing, and Bi's in Bi₂Se₃ by over half.", "We haven't compared a gradient at Tl with measurement, so the known error doesn't cover it.", "The remaining notes are on the crystal's structure and ground state.", "r²SCAN+rVV10 puts Cu's and Ag's filled d levels too high, so such a compound's gap is typically 1 to 2 eV too narrow, and can close."], "structure": {"cell": {"a": 9.69, "b": 4.348, "c": 9.969, "beta": 101.49}, "sites": [["Cs", "2e", 0.1765, 0.25, 0.2175], ["Tl", "2e", 0.65, 0.25, 0.1634], ["Ag", "2e", 0.1158, 0.25, 0.6188], ["Cl", "2e", 0.1065, 0.25, 0.8675], ["Cl", "2e", 0.58, 0.25, 0.8593], ["Cl", "2e", 0.8299, 0.25, 0.5036]], "relaxed_in": "r²SCAN+rVV10", "starting_structure": "a calculated one from the Alexandria database"}, "values": {"sites": {"Cs": {"Vzz_1e21_V_per_m2": -2.68, "asymmetry": 0.18, "isotope": "133Cs", "quadrupole_coupling_size_MHz": 0.222, "highest_NQR_line_MHz": 0.048}, "Tl": {"Vzz_1e21_V_per_m2": -4.77, "asymmetry": 0.12}, "Ag": {"Vzz_1e21_V_per_m2": 7.4, "asymmetry": 0.63}, "Cl1": {"Vzz_1e21_V_per_m2": 7.58, "asymmetry": 0.14, "Vzz_axis": "towards a neighbouring Ag", "isotope": "35Cl", "quadrupole_coupling_size_MHz": 15.0, "highest_NQR_line_MHz": 7.52}, "Cl2": {"Vzz_1e21_V_per_m2": 0.9, "asymmetry": 0.53, "Vzz_axis": "towards a neighbouring Tl", "isotope": "35Cl", "quadrupole_coupling_size_MHz": 1.79, "highest_NQR_line_MHz": 0.935}, "Cl3": {"Vzz_1e21_V_per_m2": 5.47, "asymmetry": 0.17, "Vzz_axis": "along b", "isotope": "35Cl", "quadrupole_coupling_size_MHz": 10.8, "highest_NQR_line_MHz": 5.43}}}, "ground_state": {"method": "r²SCAN+rVV10", "program": "dft", "energy_above_hull_meV_per_atom": 51, "magnetic_order": "none"}, "notes_on_the_results": {"notes": ["By Löwdin's projections, Cl1's p orbital along the axis of Vzz holds 1.78 electrons, and the two across it 1.85 each on average; Cl2's p orbital along the axis of Vzz holds 1.82 electrons, and the two across it 1.81 each on average; Cl3's p orbital along the axis of Vzz holds 1.81 electrons, and the two across it 1.87 each on average. These counts move charge from anions to cations, so they compare only between sites with like neighbours, and to about 0.03 electron. In our tests an imbalance of under 0.2 electron followed the gradient poorly."]}, "run_times": {"this_property": ["r²SCAN+rVV10 single point with electric field gradients (12 atoms, 90 k-points): 11 s on 16 vCPUs (Intel Xeon).", "r²SCAN+rVV10 single point (12 atoms, 90 k-points): 15 s on 16 vCPUs (Intel Xeon).", "Together these used 6.9 vCPU-minutes."]}}